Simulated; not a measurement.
{"formula": "LaCo4B", "space_group": "P6/mmm", "property": "magnetocrystalline anisotropy and orbital moments", "method": {"name": "r²SCAN with spin–orbit coupling, in the projected form, by second variation, summed by tetrahedra, without the spins' canting", "program": "dft", "known_error": "On 20 ferromagnetic metals in our tests, given their measured structures and orders, it had the measured easy direction for 16 and the anisotropy constant within a factor of two for 10, but another order can reverse its sign. r²SCAN has no unique form for spins that can tilt. On 60 random magnets with small cells, in the DFT code but with smearing, older PAW data and coarser k-meshes, the spin–orbit part in its multicollinear form, which we trust less, differed from the projected form's by a median of 21%, and had the other sign for 6."}, "notes": ["The anisotropy is for 0 K, and includes the dipolar energy. We haven't tested the orbital moments against measurements.", "An element's sites are numbered as they come in the structure.", "The remaining notes are on the crystal's structure and ground state.", "r²SCAN puts the magnetic metals Cr, Fe and Co too low in energy beside many of their compounds, so one that has been made can seem unstable, most of all where that element is among its competing phases.", "r²SCAN can give a metal moments that are too large, or that the real one lacks, and can choose the wrong order."], "caution": "The crystal's structure or ground state is in some doubt; see the notes after the results.", "structure": {"cell": {"a": 5.16, "c": 6.766}, "sites": [["La", "1a", 0, 0, 0], ["La", "1b", 0, 0, 0.5], ["Co", "2c", "1/3", "2/3", 0], ["Co", "6i", 0.5, 0, 0.2888], ["B", "2d", "1/3", "2/3", 0.5]], "relaxed_in": "r²SCAN", "starting_structure": "a calculated one from the Materials Project"}, "values": {"anisotropy_constant_MJ_per_m3": -1.33, "anisotropy_energy_meV_per_magnetic_atom": -0.16, "easy_plane_at_right_angles_to": "c", "direction_is_clear_of_the_k_point_error": true, "field_that_turns_it_out_of_the_plane_T": 5.1, "spin_magnetisation_T": 0.65, "orbital_moments_μB": {"spins along c": {"La1": -0.018, "La2": -0.013, "Co1": 0.087, "Co2": 0.058}, "spins along [120]": {"La1": -0.012, "La2": -0.013, "Co1": 0.084, "Co2": 0.056}}}, "measured": ["Measured on LaCo4B (phase not stated): magnetic anisotropy constant 0.65 MJ/m³ (6 K, K1).", "Measured on LaCo4B (phase not stated): magnetic anisotropy constant 0.58 MJ/m³ (4.2 K, K1).", "Measured: saturation moment per atom 0.533 μB (CeCo4B type)."], "ground_state": {"method": "r²SCAN", "program": "dft", "energy_above_hull_meV_per_atom": 96, "magnetic_order": "ferromagnetic"}, "notes_on_the_results": {"notes": ["Spin–orbit coupling is added to the collinear state by second variation. In r²SCAN the spin moments within atomic spheres are La1 −0.20; La2 −0.21; Co1 1.93; Co2 1.30 and 1.03; B −0.08 μB.", "The spins lie in the plane at right angles to c. Along c they cost 0.162 meV per magnetic atom more, so K = −1.33 MJ/m³, to within about 0.04 from the k-points and how they are summed. The order has less symmetry than the crystal, and these directions are for one of its domains.", "In meV per magnetic atom, the energy along [120] less that along c is made of −0.158 from spin–orbit coupling in second variation with smearing, −0.010 from removing the smearing and +0.006 from the dipolar fields between the atoms (without a sample's shape). Half the change in each element's spin–orbit energy is La −0.045, Co −0.110, B +0.000. That splits what two elements cause together equally between them, and would add up to the first part if second order were exact.", "Orbital moments are means over a site's atoms, projected on orthogonalised (Löwdin) atomic orbitals, in second variation, and positive where parallel to the atom's spin.", "It counts as an easy plane, so no magnetic hardness is given.", "The dipolar part is summed over the spin density of the run without spin–orbit coupling. It leaves out each atom's field on itself, taking an atom to be all the points that lie nearest to it. With touching spheres as the atoms, it would be +0.007 meV per magnetic atom, in place of +0.006.", "In its projected form, r²SCAN sees the spin density only along the direction that is being tested, so a tilt of the spins away from that direction has no exchange field. Symmetry lets the spins cant when they lie along some of these directions. The projected form leaves out the energy of that canting, which can exceed the whole anisotropy, and reverse its sign.", "The finest k-mesh has 2,880 points. The directions' energies are summed on it by tetrahedra, which have no smearing but converge more slowly with the k-mesh. The density, the spin and orbital moments and the elements' shares have a Gaussian smearing of 0.1 eV. The PAW data and the cutoff, of 561 eV, are the defaults of the DFT code.", "The remaining notes are on the crystal's structure and ground state.", "A distortion to a lower symmetry strains the crystal by up to 1.4% and shifts atoms by up to 0.03 Å, which is averaged out in the structure that is given."]}, "run_times": {"this_property": ["r²SCAN single point (12 atoms, 360 k-points, spin-polarised): 69 s on 8 vCPUs (Intel Xeon).", "NumPy and SciPy, dipolar sum over the spin density: 10 s on 8 vCPUs (Intel Xeon).", "r²SCAN single point with force-theorem magnetic anisotropy, continued from the converged state (12 atoms, 360 k-points, 2,880-point k-mesh for the non-self-consistent bands, spin-polarised): 8.7 min on 8 vCPUs (Intel Xeon).", "Together these used 80 vCPU-minutes."]}}